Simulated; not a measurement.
{"formula": "NbFeNi2", "space_group": "P4/mmm", "property": "relaxed structure and formation energy", "method": {"name": "r²SCAN", "program": "dft", "known_error": "On magnetic metals in our tests, it missed measured formation enthalpies by 0.08 eV per atom and volumes by 2% on average. Its competing phases and elements may have used any of our builds. Put on one zero, their energies agreed within 0.13 meV per atom in nine of ten, but about one magnetic run in fifty ended in another state."}, "notes": ["A learned potential took the relaxation's first steps, and DFT finished it. No distortion of lower symmetry was looked for, except any that an order of spins or orbitals brings, so the crystal may be unstable against one.", "The hull is built from a list of measured and predicted phases of these elements, in the same method. Most of those were relaxed by a learned potential and then loosely by DFT, which in a few left the potential's cell as it was.", "In our tests the cohesive energies of 22 transition metals missed by 0.4 eV per atom on average, and a compound carries its elements' errors in proportion.", "The states at the Fermi level are averaged over about 0.1 eV.", "The formation energy is relative to bcc Nb, ferromagnetic bcc Fe and ferromagnetic fcc Ni.", "Our list of phases has no other structure of this formula, so none was compared.", "r²SCAN puts the magnetic metals Cr, Fe and Co too low in energy beside many of their compounds, so one that has been made can seem unstable, most of all where that element is among its competing phases. In our tests, the formation energies of CoSb, Co₂P, Zr₂Co, HfCo₂, FeGe, FeSi and Cr₃Si lay about 0.1 to 0.2 eV per atom above measured ones, but those of Pt's alloys with Cr or Fe (CrPt₃, FePt, FePt₃ and Fe₃Pt) lay about as far below.", "r²SCAN can give a metal moments that are too large, or that the real one lacks, and can choose the wrong order."], "values": {"formation_energy_eV_per_atom": -0.078, "energy_above_hull_meV_per_atom": 119, "cohesive_energy_eV_per_atom": 5.18, "band_gap_eV": 0.0, "states_at_fermi_level_per_eV_per_atom": 0.45, "unenhanced_sommerfeld_coefficient_mJ_per_K2_per_mol_of_atoms": 1.06, "density_g_per_cm3": 8.97, "volume_Å3_per_atom": 12.32, "magnetic_order": "ferrimagnetic", "kind_of_order_is_decided_in_this_method": true, "net_moment_μB_per_formula_unit": 0.91, "dimensions_of_bonding": 3, "is_polar": false, "nearest_neighbours_Å": {"Nb–Fe": 2.58, "Ni–Ni": 2.58}, "neighbours": {"Nb": "4 Fe at 2.58 Å and 8 Ni at 2.60 Å [cuboctahedron]", "Fe": "4 Nb at 2.58 Å and 8 Ni at 2.60 Å [cuboctahedron]", "Ni": "4 Ni at 2.58 Å, 4 Nb at 2.60 Å and 4 Fe at 2.60 Å [cuboctahedron]"}, "shortest_distances_of_other_pairs_Å": {"Nb–Nb": 3.65, "Fe–Fe": 3.65}, "lowest_mixture_of_other_formulas": [{"formula": "NbNi3", "space_group": "Pmmn", "share_of_atoms": 0.502, "formation_energy_eV_per_atom": -0.281, "structure_is_from": "the Materials Project"}, {"formula": "Fe15Ni", "space_group": "Pm-3m", "share_of_atoms": 0.267, "formation_energy_eV_per_atom": -0.029, "structure_is_by_analogy": true}, {"formula": "Nb7Ni6", "space_group": "R-3m", "share_of_atoms": 0.231, "formation_energy_eV_per_atom": -0.21, "structure_is_from": "the Materials Project"}], "energy_above_that_mixture_meV_per_atom": 119}, "structure": {"cell": {"a": 3.65, "c": 3.698}, "sites": [["Nb", "1a", 0, 0, 0], ["Fe", "1c", 0.5, 0.5, 0], ["Ni", "2e", 0, 0.5, 0.5]], "relaxed_in": "r²SCAN", "before_relaxation": {"source": "a calculated one from the Alexandria database", "space_group": "P4/mmm", "cell": {"a": 3.626, "c": 3.789}, "sites": [["Nb", "1a", 0, 0, 0], ["Fe", "1c", 0.5, 0.5, 0], ["Ni", "2e", 0, 0.5, 0.5]]}}, "run_times": {"relaxation_and_ground_state": ["The learned potential PET-OMat, first guess at the structure, which DFT may not use (4 atoms): 11 s on 4 vCPUs (Intel Xeon).", "r²SCAN single point, 5 runs (4 atoms, spin-polarised): from 17 s (192 k-points) to 49 s (768 k-points, light settings) on 4 vCPUs (Intel Xeon), summing to 3.2 min.", "r²SCAN relaxation (4 atoms, 768 k-points, spin-polarised, 6 steps): 29 s on 4 vCPUs (Intel Xeon).", "r²SCAN relaxation, 3 runs (spin-polarised): from 25 s (4 atoms, 4,056 k-points, 6 steps) to 29 s (8 atoms, 350 k-points, 5 steps) on 16 vCPUs (Intel Xeon), summing to 79 s.", "r²SCAN single point, 11 runs (light settings): from 12 s (4 atoms, 864 k-points) to 45 s (8 atoms, 432 k-points, spin-polarised) on 4 vCPUs (Intel Xeon), summing to 4.3 min.", "r²SCAN single point, 2 runs (spin-polarised): 10 s (16 atoms, 224 k-points, light settings) and 12 s (8 atoms, 2,028 k-points) on 16 vCPUs (AMD EPYC).", "r²SCAN single point with band energies (4 atoms, 4,056 k-points, bands at 370 k-points, spin-polarised): 15 s on 16 vCPUs (Intel Xeon).", "Together these used 64 vCPU-minutes."]}}